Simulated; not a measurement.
{"formula": "Ca5P8", "space_group": "C2/m", "property": "point defect", "of": {"defect": "C on P's site", "site": ["P", "4i", 0.4475, 0, 0.3366]}, "method": {"name": "r²SCAN supercell at one k-point, searched from several starting structures in PBEsol, corrected for its size, and set against HSE06's band edges", "program": "VASP 6.6.1, with our DFT code for the band edges and the permittivity, and pydefect 0.10.1 for the correction", "known_error": "Twenty-four acceptors' levels were 0.26 eV from measured ones on average, and mostly too deep; formation energies were 0.5 eV off for Schottky and Frenkel pairs, nearly all in halides, and a like calculation of neutral oxygen vacancies was 0.8 eV off."}, "notes": ["Only the nearest neighbours are listed, so longer bonds may be left out.", "The remaining notes are on the crystal's structure and ground state.", "The gap in r²SCAN is typically 20 to 30% too narrow, by our tests."], "caution": "Some of these results are doubtful; see the notes after them.", "structure": {"cell": {"a": 6.911, "b": 11.901, "c": 7.487, "beta": 108.2}, "sites": [["Ca", "2a", 0, 0, 0], ["Ca", "4g", 0, 0.325, 0], ["Ca", "4h", 0, 0.1654, 0.5], ["P", "4i", 0.2784, 0, 0.7422], ["P", "4i", 0.4475, 0, 0.3366], ["P", "8j", 0.2315, 0.3476, 0.7401]], "relaxed_in": "r²SCAN", "starting_structure": "a calculated one from the Materials Project"}, "values": {"host_band_gap_eV": 1.88, "stable_charges": [1, -1], "further_charges_may_be_stable": true, "transition_levels": [{"charges": "+1/-1", "above_valence_band_eV": 0.78, "below_conduction_band_eV": 1.1}], "formation_energy_with_fermi_level_at_valence_band_top_eV": {"+1": 2.22, "0": 3.01, "-1": 3.77}, "formation_energy_with_fermi_level_in_mid_gap_eV": 2.83, "growth_for_these_energies": {"favours_the_defect": "most", "chemical_potentials_from_elements_at_0_K_eV": {"C": 0.0, "P": -0.41}, "in_equilibrium_with": ["elemental C", "solid CaP from the Materials Project"]}, "capture_of_a_carrier": {"charge_before": 0, "captures": "electron", "zero_phonon_line_eV": 1.12, "relaxation_energy_eV": 0.57, "mean_phonon_energy_meV": 32, "huang_rhys_factor": 17.8, "classical_barrier_to_nonradiative_capture_eV": 0.13, "emission_peak_if_radiative_eV": 0.55, "emission_width_at_300_K_eV": 0.43}}, "ground_state": {"method": "r²SCAN", "program": "our DFT code", "energy_above_hull_meV_per_atom": 0, "magnetic_order": "none"}, "notes_on_the_results": {"notes": ["Charges from +3 to −1 were calculated, in a supercell of 52 atoms whose images lie 10.9 Å apart. There, at one mean-value k-point, away from Γ, VASP relaxed 17 defect structures with PBEsol, and then, with r²SCAN, the best at each charge that the defect held. A relaxation stops, often at its first step in the second functional, once it is predicted to gain under 4 meV more in the first or 8 meV in the second, and that gain is counted. One that runs out of steps may have up to 50 meV left. The size correction (after Kumagai and Oba) uses a static permittivity of 13.9 to 18.7 by axis. Of three sites it is on the one that is lowest at a charge of −1, by 0.07 and 0.12 eV in PBEsol. Its other charges were started only there, and on another site its levels may differ.", "Aligned by the mean electrostatic potential, HSE06's valence-band top lies 0.32 eV below r²SCAN's, and its conduction-band bottom 0.15 eV above r²SCAN's, whose gap is 1.41 eV with the supercell's settings. Unless it is said below, a deep level stays put while those edges move, so its depth changes by that edge's shift.", "The level (+1/−1) takes more than one electron at once, but there the charge 0 lies 0.02 eV higher, so near that a negative U isn't shown.", "At a charge of −1, it has 4 P at 1.94 Å, where P had 4 P at 2.15 to 2.32 Å. At a charge of +1, it has 4 P at 1.86 to 1.90 Å, where P had 4 P at 2.15 to 2.32 Å, and lies 0.4 Å off the site, and 2 P atoms have moved 0.6 to 0.7 Å towards the defect's site. At a charge of +2, with one unpaired electron and 60% of the atoms' spin on two P, it has 4 P at 1.84 to 1.86 Å, where P had 4 P at 2.15 to 2.32 Å, and lies 0.5 Å off the site, and 2 P atoms have moved 0.6 to 0.8 Å towards the defect's site.", "At a charge of +3 it or the atoms near it can rearrange, but the best such structure that was found misses being stable by 0.04 eV where it comes nearest: it has 4 P at 1.80 to 1.92 Å, where P had 4 P at 2.15 to 2.32 Å (of which 1 P is now 3.26 Å away), and lies 1.4 Å off the site, and one P atom has moved 1.6 Å towards the defect's site.", "At a charge of 0 the defect can capture an electron from the conduction-band bottom, which frees 1.12 eV. The atoms then move, by 3.2 amu^½ Å in mass-weighted distance, and give 0.57 eV to phonons, so the emission peaks at 0.55 eV. Of that relaxation, 0.11 eV is the correction for the cell's size, mostly for the ions' polarisation beyond it. The motion and its forces are only those within the cell. By the forces that set off that motion, the phonons' mean energy is 32 meV, and so the Huang–Rhys factor is 18. That makes the band 0.32 eV wide at half its height in the cold, and 0.43 eV at 300 K. The two states' parabolas cross 0.13 eV up, which is the classical barrier to capture without light. Any error in HSE06's gap passes into these energies. This capture is at the level (0/−1), 0.76 eV above the valence-band top and 1.12 eV below the conduction-band bottom. That isn't among the levels above, since the state at a charge of 0 misses being stable by 0.02 eV where it comes nearest. In that state, with one unpaired electron and 73% of the atoms' spin on two P, it has 4 P at 1.88 to 1.91 Å, where P had 4 P at 2.15 to 2.32 Å, and lies 0.3 Å off the site. Stiff modes rule the phonons' mean energy, so the Huang–Rhys factor is a lower bound. In our tests in GaN, this method's emission peaks were 0.15 to 0.9 eV too low.", "At a charge of +2 the last hole lies on the host, is repelled by the defect, and is bound by less than the valence-band top moves from r²SCAN to HSE06, so that charge isn't counted. Whether a charge more positive than +1 is stable isn't known, since that turns on an energy that this method can't give.", "These numbers aren't settled, and are only for information. With the Fermi level at the valence-band top, the formation energy came out at 2.15 eV at a charge of +3 and 2.11 eV at +2. Counted from the valence-band top, the runs put the level (+2/+1) at 0.11 eV."]}, "run_times": {"this_property": ["Our DFT code, r²SCAN single point (13 atoms, 32 k-points): 10 s on 4 vCPUs (AMD EPYC).", "Our DFT code, HSE06 single point with band energies (13 atoms, 63 k-points, bands at 5 k-points): 3.4 min on 16 vCPUs (AMD EPYC).", "Our DFT code, r²SCAN single point with band energies (13 atoms, 63 k-points, bands at 4 k-points): 10 s on 4 vCPUs (AMD EPYC).", "Our DFT code, r²SCAN DFPT Γ-point phonons, permittivity and Born charges with their ground state (13 atoms, 84 k-points, further k-points of its own for the field's response): 61 s on 16 vCPUs (AMD EPYC).", "pydefect, finite-size charge corrections, 35 runs: 2 to 4 s each on 4 vCPUs, summing to 95 s.", "Its runs, timed or not, include those on the perfect crystal, and any on an element, but not those behind its hull of competing phases."]}}